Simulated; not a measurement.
{"formula": "FeCo2Al3", "space_group": "P4/mmm", "property": "plasma frequency and Fermi velocity", "method": {"name": "r²SCAN", "program": "The DFT code and BoltzTraP2 26.3.1", "known_error": "In our tests on 28 metals, its plasma frequencies missed the measured ones by 13% in the median and were mostly too high, most of all in the magnets Fe and FeSn, at 1.7 and 2.6 times the measured."}, "notes": ["BoltzTraP2 interpolated the bands from 147 irreducible k-points. The sums over the Fermi surface are at 300 K, without spin–orbit coupling. The plasma frequency is Drude's, unscreened. All electrons are taken to have one mean free path λ, which isn't calculated. Correlations that make electrons heavier are left out.", "These are the figures of the magnetic order that is given, and can change much with that order.", "The remaining notes are on the crystal's structure and ground state.", "r²SCAN puts the magnetic metals Cr, Fe and Co too low in energy beside many of their compounds, so one that has been made can seem unstable, most of all where that element is among its competing phases.", "r²SCAN can give a metal moments that are too large, or that the real one lacks, and can choose the wrong order."], "values": {"plasma_frequency_eV": 3.28, "rms_fermi_velocity_1e5_m_per_s": 4.74, "resistivity_times_mean_free_path_1e-16_ohm_m2": 22.6, "lowest_plasma_frequency_eV": 3.13, "highest_plasma_frequency_eV": 3.55, "resistivity_times_mean_free_path_along_best_axis_1e-16_ohm_m2": 22.0, "resistivity_times_mean_free_path_along_worst_axis_1e-16_ohm_m2": 22.9}, "structure": {"cell": {"a": 2.791, "c": 9.054}, "sites": [["Fe", "1a", 0, 0, 0], ["Co", "2g", 0, 0, 0.3398], ["Al", "1d", 0.5, 0.5, 0.5], ["Al", "2h", 0.5, 0.5, 0.179]], "relaxed_in": "r²SCAN", "starting_structure": "a calculated one from the Alexandria database"}, "ground_state": {"method": "r²SCAN", "program": "dft", "energy_above_hull_meV_per_atom": 12, "magnetic_order": "antiferromagnetic"}, "notes_on_the_results": {"notes": ["The plasma frequency is 3.13 eV in the ab plane and 3.55 along c, with a root mean square of 3.28.", "The resistivity times λ is 22.9 × 10⁻¹⁶ Ω m² in the ab plane and 22.0 along c, with a harmonic mean of 22.6."]}, "run_times": {"this_property": ["r²SCAN single point with band energies, 3 runs (12 atoms, 648 k-points, spin-polarised): from 9 s (bands at 147 k-points) to 16 s (bands at 320 k-points) on 16 vCPUs (AMD EPYC), summing to 36 s.", "BoltzTraP2, band interpolation and Boltzmann transport, 2 runs (12 atoms): 7 s (16 bands, 72 irreducible k-points) and 8 s (12 bands, 147 irreducible k-points) on 4 vCPUs (AMD EPYC).", "Together these used 11 vCPU-minutes."]}}